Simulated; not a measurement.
{"formula": "Ba2IrO5", "space_group": "Pnma", "property": "magnetic ground state among collinear orders", "method": {"name": "r²SCAN", "program": "dft", "known_error": "On insulators without a U in our tests, it told rightly whether a magnet has a net moment or is an antiferromagnet in 124 of 135, missed measured ordered moments by 0.4 μB on average, and gave an order to 9 of 22 that really have none. Its competing phases and elements may have used one too. Put on one zero, their energies agreed within 0.13 meV per atom in nine of ten, but about one magnetic run in fifty ended in another state."}, "notes": ["The moments are spins alone, and a site's is that within a sphere whose radius is about 0.4 of its atom's shortest bond. That holds only a third to three quarters of a 4d or 5d ion's spin.", "A label such as O2 counts that element's sites, in the structure's order.", "The values with spin–orbit coupling rest on a further run, with no atom moved and the spins started along c. All the others leave it out.", "With spin–orbit coupling a gap in r²SCAN is usually too narrow, so it needn't be nearer the real one than the gap without.", "The magnetic orders were compared without spin–orbit coupling, which is strong on Ir, and can change which is lowest."], "caution": "Some of these results are doubtful; see the notes after them.", "structure": {"cell": {"a": 7.348, "b": 5.684, "c": 11.553}, "sites": [["Ba", "4c", 0.0165, 0.25, 0.2128], ["Ba", "4c", 0.3358, 0.25, 0.9202], ["Ir", "4c", 0.3307, 0.25, 0.5637], ["O", "4a", 0, 0, 0], ["O", "4c", 0.2077, 0.25, 0.4127], ["O", "4c", 0.4752, 0.25, 0.6985], ["O", "8d", 0.1803, 0.0092, 0.6182]], "relaxed_in": "r²SCAN", "starting_structure": "a calculated one from the Alexandria database"}, "values": {"magnetic_order": "antiferromagnetic", "kind_of_order_is_decided_in_this_method": true, "net_moment_μB_per_formula_unit": 0.0, "site_moments_μB": {"Ir": [1.02, -1.02], "O2": [0.18, -0.18], "O3": [0.26, -0.26], "O4": [0.25, -0.25]}, "with_spin_orbit": {"sizes_of_spin_moments_μB": {"Ir": 0.96, "O": {"from": 0.0, "to": 0.25}}}, "without_it_on_the_same_k_points": {"sizes_of_spin_moments_μB": {"Ir": 1.02, "O": {"from": 0.0, "to": 0.26}}}, "list_of_orders": [{"order": "the ground state's order (spins opposed in all of the Ir–Ir pairs at 4.08 Å and none at 5.65 Å)", "energy_meV_per_magnetic_atom": -57}, {"order": "spins opposed in all of the Ir–Ir pairs at 4.08 Å and all at 5.65 Å", "energy_meV_per_magnetic_atom": -52}, {"order": "spins opposed in half of the Ir–Ir pairs at 4.08 Å and none at 5.65 Å", "energy_meV_per_magnetic_atom": -46}, {"order": "spins opposed in all of the Ir–Ir pairs at 4.08 Å and half at 5.65 Å", "energy_meV_per_magnetic_atom": -45}, {"order": "parallel spins", "energy_meV_per_magnetic_atom": 0}]}, "ground_state": {"method": "r²SCAN", "program": "dft", "energy_above_hull_meV_per_atom": 0}, "notes_on_the_results": {"notes": ["By their coarse meshes of k-points, the list's energies can be several meV off.", "Spins are opposed in all of the Ir–Ir pairs at 4.05 Å and in none at 5.66 Å. The spins form alternating (010) layers, 2.8 Å apart. The pairs that O bridges at over 140° are Ir–O–Ir at 4.05 Å (180°), all opposed.", "This is the lowest state found from 11 collinear starts. The list's distances and energies, per Ir, are from rougher runs with fewer k-points, on the structure relaxed from parallel spins. With the two compared states relaxed and with the full k-points, this state lies 61 meV per Ir below parallel spins. The list leaves out further states, from −45 up.", "The ground state's band edges weren't searched for again with spin–orbit coupling, so its gap with that may be too wide.", "Without a U, the gap in r²SCAN of a compound with moments on an open d shell can be several times too narrow."]}}